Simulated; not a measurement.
{"series": "AlH2(CH3)*, on the clean faces of conductors", "what_changes": "the face", "about": "These values are gathered from the members' own records, and the series may have further members that aren't given here. A pair of members is compared in the methods that have both. The methods disagree on it if two put it in opposite orders, each by more than any stated margin, and it's otherwise too close to tell if one is within that margin. Signs are counted likewise. A percentage is null where the mean size is within the margin. Agreement between methods doesn't show that they're right.", "quantities": [{"quantity": "the energy of AlH2(CH3)(g) → AlH2(CH3)*, in eV", "methods_and_checks": ["Plane-wave PAW DFT. rev-vdW-DF2 made the structures and vibrations, from starts that learned potentials proposed, and r²SCAN+rVV10, optB88-vdW and RPBE are single points on those structures. optB88-vdW is close kin to rev-vdW-DF2, so their agreement shows little, and RPBE has no dispersion, so it binds large fragments too weakly. A star marks what is adsorbed. Each fragment is alone in its cell on a clean face, where a film that grows is crowded and rough. Energies are electronic, with no zero-point energy unless they say so. Against 9 binding energies of H, O and small molecules on Ru, Rh and Ir, derived from measurements, the mean absolute error was 0.33 eV (29% of the mean size) in rev-vdW-DF2, 0.49 (43%) in r²SCAN+rVV10, 0.33 (29%) in optB88-vdW and 0.29 (25%) in RPBE. In rev-vdW-DF2, all of them were too strong. RPBE's error is mostly that of NH₃ and two alkanes, which it binds too weakly or not at all. In rev-vdW-DF2, 7 differences between them of over 0.2 eV (0.61 on average) were 25% off, and 100% had the right sign. So rev-vdW-DF2 missed our pass mark (0.2 eV and 25%, with differences under 50% off and 85% right in sign). Trends between faces are barely tested. No measured case had a halogen, a precursor or a large ligand, or was on Mo or a compound. In all 26 whole reactions that were checked against tabulated enthalpies (of metal halides, carbonyls and RuO₄), all four methods put the way from the gaseous precursor to the film too far uphill, by a mean 1.6 to 1.9 eV a molecule (47% to 57% of the mean size). Their spread doesn't show this error, and how it's shared among the steps is unknown."], "members": [{"member": "Al₃Sc(111)", "note": "In DFT 2 of its 5 starts didn't stay whole, and the lowest of those became AlH(CH3)* + H*, so this minimum may be a high and short-lived one, whose energy is no guide to how strongly the face binds it.", "rev-vdW-DF2": -1.98, "r²SCAN+rVV10": -2.17, "optB88-vdW": -1.92, "RPBE": -1.42}, {"member": "Al₃Ta(110)", "rev-vdW-DF2": -2.18, "r²SCAN+rVV10": -2.46, "optB88-vdW": -2.13, "RPBE": -1.7}, {"member": "Al₃Ti(110)", "rev-vdW-DF2": -1.96, "r²SCAN+rVV10": -2.22, "optB88-vdW": -1.91, "RPBE": -1.49}, {"member": "CoAl(110)", "rev-vdW-DF2": -3.7, "r²SCAN+rVV10": -4.22, "optB88-vdW": -3.5, "RPBE": -3.11}, {"member": "D0₂₃-ZrAl₃(110)", "rev-vdW-DF2": -2.21, "r²SCAN+rVV10": -2.47, "optB88-vdW": -2.16, "RPBE": -1.76}, {"member": "IrAl(110)", "rev-vdW-DF2": -3.82, "r²SCAN+rVV10": -4.41, "optB88-vdW": -3.61, "RPBE": -3.29}, {"member": "NiAl(100)", "rev-vdW-DF2": -2.76, "r²SCAN+rVV10": -3.06, "optB88-vdW": -2.73, "RPBE": -2.29}, {"member": "NiAl(110)", "rev-vdW-DF2": -2.17, "r²SCAN+rVV10": -2.56, "optB88-vdW": -2.07, "RPBE": -1.59}, {"member": "Ni₂Al₃(10-11)", "rev-vdW-DF2": -2.3, "r²SCAN+rVV10": -2.61, "optB88-vdW": -2.28, "RPBE": -1.92}, {"member": "RuAl(100)", "rev-vdW-DF2": -2.41, "r²SCAN+rVV10": -2.67, "optB88-vdW": -2.39, "RPBE": -1.92}, {"member": "RuAl(110)", "rev-vdW-DF2": -3.94, "r²SCAN+rVV10": -4.42, "optB88-vdW": -3.76, "RPBE": -3.37}, {"member": "γ-TiAl(110)", "rev-vdW-DF2": -2.03, "r²SCAN+rVV10": -2.29, "optB88-vdW": -1.94, "RPBE": -1.5}, {"member": "η₂-CuAl(001)", "rev-vdW-DF2": -2.22, "r²SCAN+rVV10": -2.47, "optB88-vdW": -2.23, "RPBE": -1.72}, {"member": "θ-CuAl₂(001)", "rev-vdW-DF2": -1.89, "r²SCAN+rVV10": -2.15, "optB88-vdW": -1.89, "RPBE": -1.51}, {"member": "θ-CuAl₂(101)", "rev-vdW-DF2": -1.63, "r²SCAN+rVV10": -1.84, "optB88-vdW": -1.59, "RPBE": -1.15}], "agreement": {"margin": 0.05, "all methods but RPBE": {"on_each_member's_sign": {"agree": 15, "disagree": 0}, "on_each_pair's_order": {"agree": 90, "disagree": 3, "too_close_to_tell": 12}}, "all methods": {"on_each_member's_sign": {"agree": 15, "disagree": 0}, "on_each_pair's_order": {"agree": 89, "disagree": 4, "too_close_to_tell": 12}}, "r²SCAN+rVV10 against rev-vdW-DF2": {"on_each_member's_sign": {"agree": 15, "disagree": 0}, "on_each_pair's_order": {"agree": 94, "disagree": 0, "too_close_to_tell": 11}, "mean_difference": -0.321, "mean_absolute_difference_as_percent_of_the_mean_size": 13.0, "mean_absolute_difference_in_changes_between_members_as_percent_of_their_mean_size": 16.0}, "optB88-vdW against rev-vdW-DF2": {"on_each_member's_sign": {"agree": 15, "disagree": 0}, "on_each_pair's_order": {"agree": 92, "disagree": 0, "too_close_to_tell": 13}, "mean_difference": 0.0727, "mean_absolute_difference_as_percent_of_the_mean_size": 3.0, "mean_absolute_difference_in_changes_between_members_as_percent_of_their_mean_size": 9.9}, "RPBE against rev-vdW-DF2": {"on_each_member's_sign": {"agree": 15, "disagree": 0}, "on_each_pair's_order": {"agree": 92, "disagree": 1, "too_close_to_tell": 12}, "mean_difference": 0.497, "mean_absolute_difference_as_percent_of_the_mean_size": 20.1, "mean_absolute_difference_in_changes_between_members_as_percent_of_their_mean_size": 9.6}}}]}